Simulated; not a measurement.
{"formula": "Al2GeS", "space_group": "I-42d", "property": "surface energy and band edges", "of": {"face": "(1 0 1)", "termination": "half a plane of Al, with S at 0.62 Å, Al at 1.26 Å and Ge at 1.87 Å beneath it as cut"}, "method": {"name": "r²SCAN on a slab, with HSE06 for the band edges that are marked so", "program": "dft", "known_error": "In our tests on ten faces, ionisation energies were on average 0.4 eV off in HSE06 and 0.8 in r²SCAN, and up to 1.1 and 1.7 too low (MgO), and seven faces' affinities 0.3 and 0.4 eV off on average, and up to 0.9 and 1.2; the surface energy is untested."}, "notes": ["The band edges are the crystal's own, and leave out the face's states in the gap.", "The cut leaves half of one plane on each side, and a face that ends in a whole plane can have very different values.", "The cut breaks 8.6 Al–S (2.43 Å) and 2.9 Al–Ge (2.42 Å) bonds per nm², for the two new faces together.", "The slab is bare and stoichiometric. A learned potential (PET-OMat) chose its cut and starting positions, from which r²SCAN relaxed it, with its middle held. A reconstruction may have been missed.", "The remaining notes are on the crystal's structure and ground state.", "The gap in r²SCAN is typically 20 to 30% too narrow, by our tests."], "caution": "Some of these results are doubtful; see the notes after them.", "values": {"surface_energy_J_per_m2": 1.0, "ionisation_energy_eV": 5.06, "electron_affinity_eV": 3.58, "ionisation_energy_hse06_eV": 5.23, "electron_affinity_hse06_eV": 3.46, "gap_at_face_eV": 0.49, "filled_surface_states_above_valence_top_eV": 0.58, "empty_surface_states_below_conduction_bottom_eV": 0.42, "tensile_surface_stress_averaged_over_directions_N_per_m": 1.8, "outer_atoms_move_out_from_slab_middle_A": {"Al": -0.6}}, "structure": {"cell": {"a": 5.563, "c": 11.317}, "sites": [["Al", "8d", 0.2485, 0.25, 0.125], ["Ge", "4a", 0, 0, 0], ["S", "4b", 0, 0, 0.5]], "relaxed_in": "r²SCAN", "starting_structure": "a calculated one from the Alexandria database", "slab": {"atoms": 80, "thickness_A": 25.0, "surface_cell": {"a": 5.56, "b": 12.61, "gamma": 90.0}}}, "ground_state": {"method": "r²SCAN", "program": "dft", "energy_above_hull_meV_per_atom": 41, "magnetic_order": "none"}, "notes_on_the_results": {"notes": ["Relaxing forms new Ge–S bonds of 2.67 Å.", "It moves Al atoms by up to 1.4 Å, so the values are of a face that has rearranged, and may no longer end as it was cut.", "Another cut of this face, which the learned potential puts about as low or lower, wasn't calculated to the end or failed a check."]}, "run_times": {"this_property": ["The learned potential PET-OMat, first guess at the structure, which DFT may not use (8 atoms): 11 s on 4 vCPUs (Intel Xeon).", "The learned potential PET-OMat, screening and relaxations of candidate slabs, 3 runs (at most 128 atoms): from 50 s (1 face) to 4.6 min (13 faces) on 16 vCPUs, summing to 6.3 min.", "r²SCAN relaxation in a fixed cell (24 atoms, 9 k-points, cell with vacuum, 7 steps): 27 s on 4 vCPUs (AMD EPYC 9R45).", "r²SCAN relaxation in a fixed cell, 5 runs (cell with vacuum): from 13 s (24 atoms, 9 k-points, 7 steps) to 53 s (80 atoms, 8 k-points, 6 steps) on 16 vCPUs (AMD EPYC), summing to 2.3 min.", "r²SCAN single point, 9 runs: from 8 s (8 atoms, 63 k-points) to 69 s (8 atoms, 1,040 k-points) on 4 vCPUs, summing to 3.5 min.", "r²SCAN single point, 11 runs: from 13 s (40 atoms, 9 k-points, cell with vacuum) to 3.4 min (80 atoms, 50 k-points, cell with vacuum) on 16 vCPUs (AMD EPYC), summing to 9.1 min.", "r²SCAN single point with band energies, 3 runs (cell with vacuum): from 33 s (40 atoms, 9 k-points, bands at 20 k-points) to 1.9 min (80 atoms, 18 k-points, bands at 18 k-points) on 16 vCPUs (AMD EPYC), summing to 3.2 min.", "r²SCAN single point with band energies, 2 runs (8 atoms, bands at 1 k-point): 6 s (75 k-points) and 7 s (5×5×5 k-mesh) on 4 vCPUs (AMD EPYC).", "HSE06 single point with band energies (8 atoms, 5×5×5 k-mesh, bands at 5 k-points): 16 s on 16 vCPUs (AMD EPYC).", "HSE06 single point, 3 runs (cell with vacuum): from 16 s (24 atoms, 4 k-points) to 89 s (48 atoms, 6 k-points) on 16 vCPUs, summing to 2.4 min.", "Together these used 6.6 vCPU-hours.", "These runs were for 5 cuts of its faces together."]}}